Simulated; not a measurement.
{"formula": "Ta2V3Ga", "space_group": "R-3m", "property": "Bader charges", "method": {"name": "r²SCAN, with Bader's analysis of the density", "program": "our DFT code", "known_error": "In our tests on over 100 crystals, our DFT code's and VASP's mean charges of an element differed by 0.01 e in the median, and by about 0.3 e at most, in perchlorates, where our DFT code's match a calculation with all the electrons."}, "notes": ["A Bader charge is not an oxidation state: in a salt it's usually smaller, and in an alloy it also counts how the atoms share the space.", "Our own script averages the atoms' charges, and gives any maximum of the density on a bond between two like atoms of a non-metal or metalloid to those atoms.", "Electrons between the atoms, as in an electride, count as an atom's unless the density has a maximum there.", "The values leave out spin–orbit coupling."], "values": {"mean_charges_e": {"Ta": 0.29, "V": 0.13, "Ga": -0.98}, "mean_basin_volumes_Å3": {"Ta": 17.9, "V": 12.6, "Ga": 16.0}}, "structure": {"cell": {"a": 4.903, "c": 12.896}, "sites": [["Ta", "6c", 0, 0, 0.3748], ["V", "9d", 0.5, 0, 0.5], ["Ga", "3a", 0, 0, 0]], "relaxed_in": "r²SCAN", "starting_structure": "a calculated one from the Alexandria database"}, "ground_state": {"method": "r²SCAN", "program": "our DFT code", "energy_above_hull_meV_per_atom": 41, "magnetic_order": "none"}, "run_times": {"this_property": ["Our DFT code, r²SCAN single point with Bader charges (6 atoms, 1,024 k-points): 24 s on 4 vCPUs (AMD EPYC)."]}}